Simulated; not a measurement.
{"formula": "ZnNi2Te3", "space_group": "P2_1/m", "property": "one free layer's structure and bands, and the energy to peel it off the crystal", "method": {"name": "r²SCAN+rVV10", "program": "dft", "known_error": "In our tests its exfoliation energies lay within the wide scatter of measurements for three crystals and 35% under the one measurement for a fourth, and of gapless layers only graphene has been compared, whose work function it put 0.3 eV too low."}, "notes": ["The layer's values leave out spin–orbit coupling.", "The shortest contact between the crystal's layers is Te–Te.", "The layer was relaxed with about 14 Å of vacuum between its images, keeping its symmetry, and wasn't tested for distortions or unstable vibrations. Its cell is converged to about 0.3% by its stress, with any steps made between relaxations in fixed cells.", "The space group and the ground state are the bulk crystal's, as are the sizes of the errors in the later notes, though their warnings about the method hold for the layer too."], "values": {"exfoliation_energy_meV_per_Å2": 25.1, "exfoliation_energy_meV_per_atom": 80, "layer_band_gap_eV": 0.0, "layer_states_at_fermi_level_per_eV_per_atom": 0.62, "layer_work_function_eV": 4.54, "layer_magnetic_order": "none", "layer_thickness_between_outermost_nuclei_Å": 5.09, "layer_strain_when_freed_percent": {"least": -1.2, "greatest": 0.2}, "layer_spacing_in_the_crystal_Å": 6.79, "shortest_contact_between_layers_Å": 3.71}, "structure": {"free_layer": {"layer_group_in_its_standard_setting": "p2_1/m11", "cell": {"a": 4.037, "b": 9.366, "gamma": 90.0}, "columns": ["element", "x", "y", "height_Å"], "atoms": [["Zn", 0.75, 0.1946, -0.799], ["Zn", 0.25, 0.8054, 0.799], ["Ni", 0.25, 0.0315, -0.786], ["Ni", 0.25, 0.3286, -0.081], ["Ni", 0.75, 0.6714, 0.081], ["Ni", 0.75, 0.9685, 0.786], ["Te", 0.25, 0.2283, -2.543], ["Te", 0.75, 0.8835, -1.613], ["Te", 0.25, 0.5761, -1.187], ["Te", 0.75, 0.4239, 1.187], ["Te", 0.25, 0.1165, 1.613], ["Te", 0.75, 0.7717, 2.543]], "relaxed_in": "r²SCAN+rVV10"}, "bulk_crystal": {"cell": {"a": 7.256, "b": 4.087, "c": 9.346, "beta": 110.65}, "sites": [["Zn", "2e", 0.1293, 0.25, 0.2278], ["Ni", "2e", 0.885, 0.25, 0.9365], ["Ni", "2e", 0.9789, 0.25, 0.6711], ["Te", "2e", 0.2371, 0.25, 0.9492], ["Te", "2e", 0.6133, 0.25, 0.6745], ["Te", "2e", 0.8412, 0.25, 0.3777]], "relaxed_in": "r²SCAN+rVV10", "starting_structure": "a calculated one from the Alexandria database"}}, "ground_state": {"method": "r²SCAN+rVV10", "program": "dft", "energy_above_hull_meV_per_atom": 109, "magnetic_order": "none"}, "run_times": {"this_property": ["r²SCAN+rVV10 single point, 16 runs (12 atoms): from 17 s (84 k-points, cell with vacuum) to 2.5 min (84 k-points, spin-polarised, cell with vacuum) on 16 vCPUs (Intel Xeon), summing to 16 min.", "r²SCAN+rVV10 relaxation in a fixed cell, 4 runs (12 atoms, 84 k-points, cell with vacuum): from 31 s to 48 s (both of those: 4 steps) on 16 vCPUs (Intel Xeon), summing to 2.4 min.", "r²SCAN+rVV10 single point with band energies (12 atoms, 84 k-points, bands at 114 k-points, cell with vacuum): 58 s on 16 vCPUs (Intel Xeon).", "Together these used 5.1 vCPU-hours."]}}